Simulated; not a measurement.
{"formula": "Sr6Ag2Al", "space_group": "Fmmm", "property": "relaxed structure and formation energy", "method": {"name": "r²SCAN", "program": "dft", "known_error": "On layered and molecular crystals in our tests, it missed measured formation enthalpies by 0.09 eV per atom on average, and without dispersion forces made volumes 4% too large. Its competing phases and elements may have used any of our builds. Put on one zero, their energies agreed within 0.13 meV per atom in nine of ten, but about one magnetic run in fifty ended in another state."}, "notes": ["A learned potential took the relaxation's first steps, and DFT finished it. No distortion of lower symmetry was looked for, except any that an order of spins or orbitals brings, so the crystal may be unstable against one.", "The hull is built from a list of measured and predicted phases of these elements, in the same method. Most of those were relaxed by a learned potential and then loosely by DFT, which in a few left the potential's cell as it was.", "In our tests the cohesive energies of 22 transition metals missed by 0.4 eV per atom on average, and a compound carries its elements' errors in proportion.", "The states at the Fermi level are averaged over about 0.1 eV.", "A label such as Sr1 counts that element's sites, in the structure's order.", "The formation energy is relative to fcc Sr (ferromagnetic in r²SCAN, unlike the real metal; the moments lower that metal by about 8 meV per Sr atom), fcc Ag and fcc Al.", "Our list of phases has no other structure of this formula, so none was compared."], "caution": "Some of these results are doubtful; see the notes after them.", "structure": {"cell": {"a": 5.613, "b": 14.534, "c": 16.893}, "sites": [["Sr", "8h", 0, 0.3667, 0], ["Sr", "16m", 0, 0.1298, 0.1681], ["Ag", "8i", 0, 0, 0.3402], ["Al", "4a", 0, 0, 0]], "relaxed_in": "r²SCAN", "before_relaxation": {"source": "a calculated one from the Alexandria database", "space_group": "Fmmm", "cell": {"a": 5.636, "b": 14.367, "c": 16.985}, "sites": [["Sr", "8h", 0, 0.3655, 0], ["Sr", "16m", 0, 0.132, 0.1672], ["Ag", "8i", 0, 0, 0.3384], ["Al", "4a", 0, 0, 0]]}}, "values": {"formation_energy_eV_per_atom": -0.149, "energy_above_hull_meV_per_atom": 40, "cohesive_energy_eV_per_atom": 2.38, "band_gap_eV": 0.0, "states_at_fermi_level_per_eV_per_atom": 0.69, "unenhanced_sommerfeld_coefficient_mJ_per_K2_per_mol_of_atoms": 1.62, "density_g_per_cm3": 3.7, "volume_Å3_per_atom": 38.28, "magnetic_order": "none", "dimensions_of_bonding": 2, "is_polar": false, "nearest_neighbours_Å": {"Sr–Ag": 3.32, "Sr–Al": 3.41}, "neighbours": {"Sr1": "2 Ag at 3.32 Å, 2 Al at 3.41 Å and 5 Sr (1 at 3.87 and 4 at 3.99 Å)", "Sr2": "3 Ag (2 at 3.38 and 1 at 3.47 Å), 1 Al at 3.41 Å and 5 Sr (1 at 3.77, 2 at 3.94 and 2 at 3.99 Å)", "Ag": "8 Sr (2 at 3.32, 4 at 3.38 and 2 at 3.47 Å)", "Al": "8 Sr at 3.41 Å"}, "shortest_distances_of_other_pairs_Å": {"Ag–Al": 3.89}, "lowest_mixture_of_other_formulas": [{"formula": "Sr5Ag2", "space_group": "C2/c", "share_of_atoms": 0.722, "formation_energy_eV_per_atom": -0.168, "structure_is_from": "Alexandria"}, {"formula": "Sr8Al7", "space_group": "P2_13", "share_of_atoms": 0.238, "formation_energy_eV_per_atom": -0.244, "structure_is_from": "the Materials Project"}, {"formula": "Sr3Ag2", "space_group": "R-3", "share_of_atoms": 0.04, "formation_energy_eV_per_atom": -0.236, "structure_is_from": "the Materials Project"}], "energy_above_that_mixture_meV_per_atom": 40}, "notes_on_the_results": {"notes": ["The strongest bonds, judged by their lengths, form layers, and the shortest contact between those is Sr–Sr at 4.40 Å.", "No moments survive from a start with parallel spins.", "The Sr–Sr contact of 4.40 Å isn't counted as a bond, but is at most 5% longer than the bonds in Sr metal, so the crystal's bonding may well be three-dimensional after all."]}, "run_times": {"relaxation_and_ground_state": ["The learned potential PET-MAD, first guess at the structure, which DFT may not use (9 atoms): 16 s on 4 vCPUs (AMD EPYC).", "r²SCAN single point, 2 runs (9 atoms): 10 s (160 k-points, light settings) and 37 s (24 k-points, spin-polarised) on 4 vCPUs (AMD EPYC).", "r²SCAN single point (9 atoms, 160 k-points, spin-polarised, light settings): 11 s on 16 vCPUs (AMD EPYC).", "r²SCAN relaxation, 2 runs (9 atoms): 10 s (324 k-points, 2 steps) and 12 s (160 k-points, 4 steps) on 16 vCPUs (AMD EPYC).", "r²SCAN single point with band energies (9 atoms, 160 k-points, bands at 121 k-points): 12 s on 16 vCPUs (AMD EPYC).", "Together these used 16 vCPU-minutes."]}}